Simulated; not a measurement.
{"material": "CdS/In₀.₅Ga₀.₅As on InP(110)", "family": "junctions between semiconductors of different families", "design": {"substrate": "InP", "face": "110", "first": "CdS", "second": "In0.5Ga0.5As"}, "junction": "CdS/In₀.₅Ga₀.₅As on InP(110)", "substrate": "InP", "face": "110", "method": "VASP. Each layer is strained to the substrate's lattice and relaxed in r²SCAN+rVV10. Its band edges are HSE06's, plus the shift that spin–orbit coupling gives the valence edge in r²SCAN. A superlattice of the two, relaxed in r²SCAN, lines them up. An alloy's conduction edge is the centre of its lowest unfolded valley. Its valence edge comes from the centre of its cell's three top levels, split again by the standard three-band formula, with its parents' calculated splitting under this strain and the cell's own strength of spin–orbit coupling.", "check_against_measurements": {"summary": "Against 14 measured junctions between families, the barrier for holes missed by 0.38 eV on average and by up to 0.75. Ten have germanium or its tin alloy as one side, six of them from one laboratory, and all ten steps came out too large in size. Only two join a III–V to a II–VI, and both came out about 0.2 eV too small. The other two, with silicon and copper chloride, came out 0.6 eV too small, and silicon-rich layers were left out of these rules after that was seen. Ten were measured on (001), where the offset depends on the interface's make-up, and all were calculated on (110). Barriers for electrons missed by 0.34 on average, their changes were no better than predicting none, and the gaps weren't scored.", "properties": {"barrier for holes": {"bar": "missed, with values 0.38 eV off on average against a bar of 0.34, though its error in a change is 0.17 where predicting no change has 0.49", "least_change_taken_as_resolved": "0.65 eV"}}, "failed": {"barrier for electrons": "an error in a change of 0.34 eV, against a bar of 0.17 and 0.33 for predicting no change"}}, "limits": "The atoms are at rest and the interfaces abrupt. Each layer is taken as coherent and uniform, whether or not it could be grown so. This method's gaps are mostly too small, by up to about 0.3 eV in cubic III–V compounds, 0.5 in cubic II–VI ones and 0.9 in ZnO, so it can close a narrow gap that is really open. Real interfaces between families mix and dope each other, which is left out. Against the centre of the top levels in cells of 256 atoms, in r²SCAN without spin–orbit coupling, an alloy's valence edge was mostly within 0.04 eV, but up to 0.12 too low in alloys of very unlike anions, whose highest, partly localised level lay up to 0.18 above it. The small cell also mixes the valleys, so the conduction edge can lie 0.3 eV above the cell's lowest level, and is then uncertain by about 0.1.", "definition": "A barrier is the step in energy that a carrier meets in passing from the first layer into the second, as the mean of the superlattice's two interfaces. For electrons it is the second layer's conduction edge less the first's, and for holes the first layer's valence edge less the second's.", "barriers_eV": {"HSE06": {"electrons": -0.053, "holes": -1.298}, "HSE06 with spin–orbit coupling": {"electrons": -0.053, "holes": -1.39}}, "alignment_as_calculated": "of type I, with both carriers in the second layer, though its smaller barrier is near enough to zero for the method's error to change the type", "first_layer": {"material": "CdS", "cell": "four atoms", "unstrained_a_by_Vegards_law_A": 5.863, "mean_strain_in_plane_percent": 0.38, "strain_along_growth_axis_percent": -0.43, "mean_tensile_stress_in_plane_GPa": 0.3, "mean_bond_lengths_A": {"Cd–S": 2.541}, "band_gap_eV": {"HSE06": 2.094, "HSE06 with spin–orbit coupling": 2.087}, "HSE06_valleys_above_conduction_edge_eV": {"Γ": [-0.0], "L": [1.93, 1.93, 1.98, 1.98], "X": [2.35, 2.35, 2.36], "Δ": [2.46, 2.46, 2.47]}, "r2SCAN_splitting_of_top_two_valence_bands_eV": 0.024, "structure_before_relaxing": {"cell_A": [[4.161, 0.0, 0.0], [0.0, 5.885, 0.0], [0.0, 0.0, 4.136]], "symbols": ["Cd", "S", "Cd", "S"], "positions_A": [[0.0, 0.0, 1.034], [0.0, 1.471, 3.102], [2.081, 2.942, 3.102], [2.081, 4.414, 1.034]]}, "structure_after_relaxing": {"cell_A": [[4.161, 0.0, 0.0], [0.0, 5.885, 0.0], [0.0, 0.0, 4.128]], "symbols": ["Cd", "S", "Cd", "S"], "positions_A": [[0.0, -0.005, 1.032], [-0.0, 1.477, 3.096], [2.081, 2.937, 3.096], [2.081, 4.419, 1.032]]}}, "second_layer": {"material": "In0.5Ga0.5As", "cell": "one special quasirandom structure of 32 atoms", "unstrained_a_by_Vegards_law_A": 5.869, "mean_strain_in_plane_percent": 0.27, "strain_along_growth_axis_percent": -0.22, "mean_tensile_stress_in_plane_GPa": 0.4, "mean_bond_lengths_A": {"Ga–As": 2.471, "In–As": 2.623}, "band_gap_eV": {"HSE06": 0.742, "HSE06 with spin–orbit coupling": 0.644}, "HSE06_valleys_above_conduction_edge_eV": {"Γ": [0.0], "L": [0.81, 0.81, 0.86, 0.86], "X": [1.34, 1.34, 1.24], "Δ": [1.37, 1.37, 1.27]}, "splitting_of_top_two_valence_bands_from_its_parents_under_this_strain_eV": 0.02, "small_cells_own_highest_level_above_the_valence_edge_eV": 0.019, "structure_before_relaxing": {"cell_A": [[8.323, 0.0, 0.0], [0.0, 11.77, 0.0], [0.0, 0.0, 8.286]], "symbols": ["In", "As", "In", "As", "Ga", "As", "In", "As", "In", "As", "In", "As", "In", "As", "Ga", "As", "Ga", "As", "In", "As", "Ga", "As", "Ga", "As", "In", "As", "Ga", "As", "Ga", "As", "Ga", "As"], "positions_A": [[0.0, 0.0, 1.036], [0.0, 1.471, 3.107], [2.081, 2.942, 3.107], [2.081, 4.414, 1.036], [0.0, 0.0, 5.179], [0.0, 1.471, 7.251], [2.081, 2.942, 7.251], [2.081, 4.414, 5.179], [0.0, 5.885, 1.036], [0.0, 7.356, 3.107], [2.081, 8.828, 3.107], [2.081, 10.299, 1.036], [0.0, 5.885, 5.179], [0.0, 7.356, 7.251], [2.081, 8.828, 7.251], [2.081, 10.299, 5.179], [4.161, 0.0, 1.036], [4.161, 1.471, 3.107], [6.242, 2.942, 3.107], [6.242, 4.414, 1.036], [4.161, 0.0, 5.179], [4.161, 1.471, 7.251], [6.242, 2.942, 7.251], [6.242, 4.414, 5.179], [4.161, 5.885, 1.036], [4.161, 7.356, 3.107], [6.242, 8.828, 3.107], [6.242, 10.299, 1.036], [4.161, 5.885, 5.179], [4.161, 7.356, 7.251], [6.242, 8.828, 7.251], [6.242, 10.299, 5.179]]}, "structure_after_relaxing": {"cell_A": [[8.323, 0.0, 0.0], [0.0, 11.77, 0.0], [0.0, 0.0, 8.281]], "symbols": ["In", "As", "In", "As", "Ga", "As", "In", "As", "In", "As", "In", "As", "In", "As", "Ga", "As", "Ga", "As", "In", "As", "Ga", "As", "Ga", "As", "In", "As", "Ga", "As", "Ga", "As", "Ga", "As"], "positions_A": [[-0.034, -0.052, 1.0], [0.004, 1.36, 3.213], [2.123, 2.888, 3.148], [2.076, 4.416, 1.04], [-0.037, -0.041, 5.214], [-0.106, 1.476, 7.14], [2.116, 2.894, 7.21], [2.19, 4.537, 5.178], [-0.042, 5.935, 0.994], [-0.109, 7.472, 3.103], [2.115, 8.875, 3.14], [2.186, 10.3, 0.93], [-0.036, 5.94, 5.213], [0.004, 7.585, 7.244], [2.118, 8.893, 7.208], [2.077, 10.409, 5.279], [4.2, -0.072, 0.997], [4.163, 1.245, 3.101], [6.204, 2.881, 3.141], [6.24, 4.295, 0.927], [4.193, -0.057, 5.207], [4.263, 1.361, 7.243], [6.201, 2.885, 7.206], [6.134, 4.416, 5.281], [4.198, 5.929, 1.001], [4.269, 7.358, 3.21], [6.205, 8.868, 3.143], [6.14, 10.193, 1.037], [4.2, 5.941, 5.216], [4.164, 7.47, 7.145], [6.211, 8.88, 7.214], [6.24, 10.302, 5.179]]}}, "superlattice_before_relaxing": {"cell_A": [[8.323, 0.0, 0.0], [0.0, 11.77, 0.0], [0.0, 0.0, 33.074]], "symbols": ["Cd", "S", "Cd", "S", "Cd", "S", "Cd", "S", "Cd", "S", "Cd", "S", "Cd", "S", "Cd", "S", "Cd", "S", "Cd", "S", "Cd", "S", "Cd", "S", "Cd", "S", "Cd", "S", "Cd", "S", "Cd", "S", "Cd", "S", "Cd", "S", "Cd", "S", "Cd", "S", "Cd", "S", "Cd", "S", "Cd", "S", "Cd", "S", "Cd", "S", "Cd", "S", "Cd", "S", "Cd", "S", "Cd", "S", "Cd", "S", "Cd", "S", "Cd", "S", "In", "As", "In", "As", "Ga", "As", "In", "As", "In", "As", "In", "As", "In", "As", "Ga", "As", "Ga", "As", "In", "As", "Ga", "As", "Ga", "As", "In", "As", "Ga", "As", "Ga", "As", "Ga", "As", "In", "As", "In", "As", "Ga", "As", "In", "As", "In", "As", "In", "As", "In", "As", "Ga", "As", "Ga", "As", "In", "As", "Ga", "As", "Ga", "As", "In", "As", "Ga", "As", "Ga", "As", "Ga", "As"], "positions_A": [[0.0, 11.765, 1.032], [0.0, 1.477, 3.096], [2.081, 2.937, 3.096], [2.081, 4.419, 1.032], [0.0, 11.765, 5.16], [0.0, 1.477, 7.224], [2.081, 2.937, 7.224], [2.081, 4.419, 5.16], [0.0, 11.765, 9.288], [0.0, 1.477, 11.352], [2.081, 2.937, 11.352], [2.081, 4.419, 9.288], [0.0, 11.765, 13.416], [0.0, 1.477, 15.48], [2.081, 2.937, 15.48], [2.081, 4.419, 13.416], [0.0, 5.88, 1.032], [0.0, 7.362, 3.096], [2.081, 8.822, 3.096], [2.081, 10.304, 1.032], [0.0, 5.88, 5.16], [0.0, 7.362, 7.224], [2.081, 8.822, 7.224], [2.081, 10.304, 5.16], [0.0, 5.88, 9.288], [0.0, 7.362, 11.352], [2.081, 8.822, 11.352], [2.081, 10.304, 9.288], [0.0, 5.88, 13.416], [0.0, 7.362, 15.48], [2.081, 8.822, 15.48], [2.081, 10.304, 13.416], [4.161, 11.765, 1.032], [4.161, 1.477, 3.096], [6.242, 2.937, 3.096], [6.242, 4.419, 1.032], [4.161, 11.765, 5.16], [4.161, 1.477, 7.224], [6.242, 2.937, 7.224], [6.242, 4.419, 5.16], [4.161, 11.765, 9.288], [4.161, 1.477, 11.352], [6.242, 2.937, 11.352], [6.242, 4.419, 9.288], [4.161, 11.765, 13.416], [4.161, 1.477, 15.48], [6.242, 2.937, 15.48], [6.242, 4.419, 13.416], [4.161, 5.88, 1.032], [4.161, 7.362, 3.096], [6.242, 8.822, 3.096], [6.242, 10.304, 1.032], [4.161, 5.88, 5.16], [4.161, 7.362, 7.224], [6.242, 8.822, 7.224], [6.242, 10.304, 5.16], [4.161, 5.88, 9.288], [4.161, 7.362, 11.352], [6.242, 8.822, 11.352], [6.242, 10.304, 9.288], [4.161, 5.88, 13.416], [4.161, 7.362, 15.48], [6.242, 8.822, 15.48], [6.242, 10.304, 13.416], [8.289, 11.718, 17.512], [0.004, 1.36, 19.725], [2.123, 2.888, 19.66], [2.076, 4.416, 17.552], [8.286, 11.729, 21.725], [8.217, 1.476, 23.651], [2.116, 2.894, 23.721], [2.19, 4.537, 21.689], [8.28, 5.935, 17.506], [8.214, 7.472, 19.614], [2.115, 8.875, 19.651], [2.186, 10.3, 17.442], [8.287, 5.94, 21.724], [0.004, 7.585, 23.756], [2.118, 8.893, 23.719], [2.077, 10.409, 21.79], [4.2, 11.698, 17.509], [4.163, 1.245, 19.612], [6.204, 2.881, 19.653], [6.24, 4.295, 17.439], [4.193, 11.713, 21.719], [4.263, 1.361, 23.755], [6.201, 2.885, 23.718], [6.134, 4.416, 21.793], [4.198, 5.929, 17.512], [4.269, 7.358, 19.722], [6.205, 8.868, 19.654], [6.14, 10.193, 17.549], [4.2, 5.941, 21.727], [4.164, 7.47, 23.656], [6.211, 8.88, 23.725], [6.24, 10.302, 21.691], [8.289, 11.718, 25.793], [0.004, 1.36, 28.006], [2.123, 2.888, 27.941], [2.076, 4.416, 25.833], [8.286, 11.729, 30.007], [8.217, 1.476, 31.933], [2.116, 2.894, 32.003], [2.19, 4.537, 29.971], [8.28, 5.935, 25.787], [8.214, 7.472, 27.896], [2.115, 8.875, 27.933], [2.186, 10.3, 25.723], [8.287, 5.94, 30.006], [0.004, 7.585, 32.037], [2.118, 8.893, 32.001], [2.077, 10.409, 30.072], [4.2, 11.698, 25.79], [4.163, 1.245, 27.894], [6.204, 2.881, 27.934], [6.24, 4.295, 25.72], [4.193, 11.713, 30.0], [4.263, 1.361, 32.036], [6.201, 2.885, 31.999], [6.134, 4.416, 30.074], [4.198, 5.929, 25.794], [4.269, 7.358, 28.003], [6.205, 8.868, 27.936], [6.14, 10.193, 25.83], [4.2, 5.941, 30.009], [4.164, 7.47, 31.938], [6.211, 8.88, 32.006], [6.24, 10.302, 29.972]]}, "superlattice_after_relaxing": {"cell_A": [[8.323, 0.0, 0.0], [0.0, 11.77, 0.0], [0.0, 0.0, 33.074]], "symbols": ["Cd", "S", "Cd", "S", "Cd", "S", "Cd", "S", "Cd", "S", "Cd", "S", "Cd", "S", "Cd", "S", "Cd", "S", "Cd", "S", "Cd", "S", "Cd", "S", "Cd", "S", "Cd", "S", "Cd", "S", "Cd", "S", "Cd", "S", "Cd", "S", "Cd", "S", "Cd", "S", "Cd", "S", "Cd", "S", "Cd", "S", "Cd", "S", "Cd", "S", "Cd", "S", "Cd", "S", "Cd", "S", "Cd", "S", "Cd", "S", "Cd", "S", "Cd", "S", "In", "As", "In", "As", "Ga", "As", "In", "As", "In", "As", "In", "As", "In", "As", "Ga", "As", "Ga", "As", "In", "As", "Ga", "As", "Ga", "As", "In", "As", "Ga", "As", "Ga", "As", "Ga", "As", "In", "As", "In", "As", "Ga", "As", "In", "As", "In", "As", "In", "As", "In", "As", "Ga", "As", "Ga", "As", "In", "As", "Ga", "As", "Ga", "As", "In", "As", "Ga", "As", "Ga", "As", "Ga", "As"], "positions_A": [[-0.014, 11.697, 0.915], [-0.0, 1.307, 3.064], [2.077, 2.772, 3.071], [2.082, 4.353, 1.058], [0.0, 11.6, 5.13], [-0.001, 1.307, 7.194], [2.083, 2.766, 7.194], [2.081, 4.252, 5.135], [-0.002, 11.595, 9.261], [-0.001, 1.314, 11.32], [2.084, 2.769, 11.303], [2.082, 4.258, 9.251], [0.001, 11.597, 13.383], [-0.002, 1.337, 15.449], [2.101, 2.817, 15.501], [2.086, 4.233, 13.376], [-0.018, 5.849, 0.943], [-0.008, 7.201, 3.112], [2.079, 8.644, 3.025], [2.091, 10.183, 0.961], [-0.004, 5.708, 5.161], [-0.003, 7.205, 7.208], [2.083, 8.663, 7.16], [2.082, 10.139, 5.088], [-0.003, 5.718, 9.27], [-0.001, 7.188, 11.341], [2.081, 8.649, 11.291], [2.082, 10.137, 9.233], [0.003, 5.694, 13.405], [-0.007, 7.301, 15.4], [2.099, 8.775, 15.472], [2.085, 10.158, 13.333], [4.176, 11.706, 0.925], [4.16, 1.315, 3.071], [6.244, 2.77, 3.004], [6.235, 4.271, 0.91], [4.16, 11.605, 5.139], [4.162, 1.301, 7.215], [6.239, 2.769, 7.159], [6.241, 4.241, 5.083], [4.163, 11.601, 9.297], [4.163, 1.306, 11.374], [6.24, 2.772, 11.289], [6.24, 4.252, 9.227], [4.161, 11.605, 13.459], [4.174, 1.268, 15.605], [6.23, 2.818, 15.476], [6.238, 4.239, 13.362], [4.174, 5.863, 0.9], [4.167, 7.199, 3.079], [6.241, 8.656, 3.026], [6.232, 10.155, 0.932], [4.164, 5.711, 5.135], [4.164, 7.2, 7.191], [6.24, 8.67, 7.171], [6.239, 10.143, 5.094], [4.164, 5.722, 9.26], [4.163, 7.19, 11.335], [6.242, 8.655, 11.326], [6.241, 10.132, 9.254], [4.16, 5.699, 13.399], [4.168, 7.261, 15.425], [6.223, 8.797, 15.537], [6.24, 10.155, 13.378], [8.309, 11.795, 17.635], [0.004, 1.544, 19.765], [2.122, 3.072, 19.677], [2.077, 4.48, 17.493], [8.283, 11.892, 21.756], [8.215, 1.64, 23.682], [2.111, 3.058, 23.753], [2.189, 4.704, 21.72], [8.297, 5.988, 17.57], [8.217, 7.639, 19.596], [2.113, 9.042, 19.719], [2.181, 10.402, 17.498], [8.287, 6.106, 21.721], [0.004, 7.739, 23.768], [2.115, 9.053, 23.775], [2.074, 10.571, 21.851], [4.166, 11.791, 17.621], [4.155, 1.422, 19.656], [6.199, 3.055, 19.718], [6.242, 4.426, 17.506], [4.19, 11.873, 21.748], [4.262, 1.529, 23.774], [6.201, 3.051, 23.773], [6.135, 4.585, 21.853], [4.182, 5.977, 17.62], [4.264, 7.524, 19.747], [6.203, 9.04, 19.708], [6.133, 10.345, 17.634], [4.201, 6.105, 21.757], [4.164, 7.633, 23.688], [6.215, 9.039, 23.775], [6.239, 10.457, 21.747], [8.294, 11.881, 25.821], [0.009, 1.516, 28.034], [2.126, 3.049, 27.991], [2.075, 4.572, 25.874], [8.288, 11.893, 30.038], [8.217, 1.593, 31.987], [2.097, 3.009, 31.981], [2.189, 4.721, 30.014], [8.282, 6.092, 25.803], [8.216, 7.642, 27.904], [2.117, 9.039, 27.992], [2.187, 10.46, 25.777], [8.29, 6.121, 30.015], [0.005, 7.644, 32.122], [2.093, 8.962, 32.028], [2.079, 10.558, 30.15], [4.198, 11.863, 25.797], [4.163, 1.4, 27.893], [6.207, 3.036, 27.991], [6.24, 4.454, 25.778], [4.196, 11.874, 29.99], [4.264, 1.551, 31.964], [6.22, 3.014, 31.995], [6.146, 4.596, 30.117], [4.196, 6.085, 25.819], [4.271, 7.521, 28.022], [6.205, 9.032, 27.964], [6.142, 10.362, 25.865], [4.207, 6.126, 30.04], [4.166, 7.581, 32.007], [6.239, 8.945, 31.987], [6.245, 10.45, 30.009]]}, "run_times": ["r²SCAN+rVV10 relaxation of a strained layer in VASP, 2 runs (4 to 32 atoms): 118 to 1,420 s each on 16 vCPUs (AMD EPYC, Intel Xeon).", "r²SCAN and HSE06 levels of a strained layer in VASP, 2 runs (4 to 32 atoms): 110 to 3,042 s each on 16 vCPUs (AMD EPYC).", "r²SCAN levels of a strained layer, without and with spin–orbit coupling, in VASP, 2 runs (4 to 32 atoms): 64 to 691 s each on 16 vCPUs (AMD EPYC, Intel Xeon).", "r²SCAN relaxation of the superlattice in VASP (128 atoms): 4,998 s on 60 vCPUs (AMD EPYC)."]}